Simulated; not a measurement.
{"formula": "Sc2RuPdC", "space_group": "P4/mmm", "property": "electric field gradients and quadrupole couplings", "method": {"name": "r²SCAN", "program": "our DFT code", "known_error": "In our tests on 74 crystals, 83 quadrupole couplings of various elements lay typically 10% from the measured ones, and within 25% four times in five, though small ones can be far off."}, "notes": ["The gradients are for atoms at rest. Vzz is the tensor's principal value of largest size. A coupling is the size of eQVzz/h, for the isotope's tabulated quadrupole moment Q (Stone, IAEA, INDC(NDS)-0833, 2021).", "The gradient at Pd is what is left of large parts that cancel. In our repeats of gradients over 0.3 × 10²¹ V/m² that passed our other checks, our DFT code's and VASP's sizes differed by over a quarter at 3 of 36 sites of Pd and 12 of 55 of Pt."], "caution": "Some of these results are doubtful; see the notes after them.", "structure": {"cell": {"a": 4.529, "c": 3.823}, "sites": [["Sc", "2e", 0, 0.5, 0.5], ["Ru", "1a", 0, 0, 0], ["Pd", "1c", 0.5, 0.5, 0], ["C", "1b", 0, 0, 0.5]], "relaxed_in": "r²SCAN", "starting_structure": "a calculated one from the Alexandria database"}, "values": {"sites": {"Sc": {"Vzz_1e21_V_per_m2": -7.32, "asymmetry": 0.59, "Vzz_axis": "at right angles to c (towards a neighbouring C)", "isotope": "45Sc", "quadrupole_coupling_size_MHz": 38.9, "highest_NQR_line_MHz": 8.04}, "Ru": {"Vzz_1e21_V_per_m2": -24.2, "asymmetry": 0.0, "isotope": "101Ru", "quadrupole_coupling_size_MHz": 269, "highest_NQR_line_MHz": 80.7}, "Pd": {"Vzz_1e21_V_per_m2": 9.24, "asymmetry": 0.0, "isotope": "105Pd", "quadrupole_coupling_size_MHz": 148, "highest_NQR_line_MHz": 44.3}, "C": {"Vzz_1e21_V_per_m2": -2.67, "asymmetry": 0.0}}}, "ground_state": {"method": "r²SCAN", "program": "our DFT code", "energy_above_hull_meV_per_atom": 100, "magnetic_order": "none"}, "notes_on_the_results": {"notes": ["At Ru, Pd and C, a coarser mesh of k-points may change the gradient by up to a quarter, or by 0.04 × 10²¹ V/m² where it is small."]}, "run_times": {"this_property": ["Our DFT code, r²SCAN single point with electric field gradients, 2 runs (5 atoms): 23 s (2,420 k-points) and 41 s (4,860 k-points) on 4 vCPUs (Intel Xeon)."]}}